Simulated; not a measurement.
{"formula": "ErCoSn", "space_group": "Pnma", "property": "orbital make-up of the electronic states", "method": {"name": "r²SCAN, with Löwdin's projections of the states", "program": "our DFT code", "known_error": "In our tests on 61 crystals, our DFT code and VASP agreed within 0.05 eV on a centre and 1 point on a share nine times in ten, but another choice of orbitals often changes a share by 10 to 60% of itself, and typically moves a centre by 0.1 eV, or by 0.3 for an early metal's d and 0.7 for a metal's p."}, "notes": ["Our DFT code projects the states on free atoms' orbitals, made orthogonal by Löwdin's method, and our own script averages over energy, so counts and shares are approximate.", "A shell's centre is the mean energy of the middle 80% of its filled states, over all its element's atoms, and its marks are the means around their 10% and 90% points. Its count includes its share of the bonds, so a formally empty shell has one too.", "Energies are from the Fermi level, and states are counted down to −12 eV, or −17 for Er 5d, Sn 5s and Sn 5p. A shell may have gaps between its marks, so its centre is a mean and needn't be a level. Weight in a distant band can pull a mark far out, and the centre too.", "Densities of states are of both spins, and are converged to about 5%, except beside narrow peaks and in dips. Those at the Fermi level are averaged over about 0.1 eV, so beside a steep edge they take in its tail.", "The rest of the states lies in shells that aren't named, such as most elements' outer s, or in no orbital, as between the atoms. Most metals' empty p shells aren't projected on, so their neighbours' counts and shares take in part of that weight.", "The d shell of Er is wide enough to take in part of the neighbours' states, so its weight in the filled states and at the Fermi level can be too high.", "These states are calculated without spin–orbit coupling, which would split Sn 5p.", "The remaining notes are on the crystal's structure and ground state.", "Er is calculated as trivalent, with its 4f electrons held in the core, so their moment and levels are left out. Its PAW file is pslibrary's, regenerated with an added f projector that was set by agreement with VASP.", "r²SCAN puts the magnetic metals Cr, Fe and Co too low in energy beside many of their compounds, so one that has been made can seem unstable, most of all where that element is among its competing phases.", "A non-collinear magnetic order, of which none was calculated, may be lower.", "The ground state's values with spin–orbit coupling are our DFT code's without it, plus the changes that VASP finds in r²SCAN, since our DFT code can't add it with our PAW files that hold 4f electrons in the core.", "r²SCAN can give a metal moments that are too large, or that the real one lacks, and can choose the wrong order."], "caution": "The crystal's structure or ground state is in some doubt; see the notes after the results.", "values": {"filled_shells": {"Er 5d": {"electrons_per_atom": 2.2, "centre_eV": -2.29, "lower_mark_eV": -6.6, "upper_mark_eV": -0.4}, "Co 3d": {"electrons_per_atom": 7.8, "centre_eV": -2.13, "lower_mark_eV": -3.5, "upper_mark_eV": -0.8}, "Sn 5s": {"electrons_per_atom": 1.3, "centre_eV": -8.01, "lower_mark_eV": -9.1, "upper_mark_eV": -5.0}, "Sn 5p": {"electrons_per_atom": 3.2, "centre_eV": -2.8, "lower_mark_eV": -4.7, "upper_mark_eV": -0.8}}, "states_at_the_fermi_level_per_eV_per_atom": 0.53, "mean_states_per_eV_per_atom_in_ranges_from_the_fermi_level": {"−1.5 to 0 eV": 0.97, "−0.3 to 0 eV": 0.52, "0 to 0.3 eV": 0.57, "0 to 1.5 eV": 0.58}, "shares_at_the_fermi_level_percent": {"Co 3d": 46, "Er 5d": 34, "Sn 5p": 12, "Sn 5s": 1, "the rest": 7}, "states_at_the_fermi_level_per_eV_per_atom_of_its_element": {"Er 5d": 0.54, "Co 3d": 0.74, "Sn 5s": 0.011, "Sn 5p": 0.19}}, "structure": {"cell": {"a": 7.245, "b": 4.557, "c": 7.416}, "sites": [["Er", "4c", 0.023, 0.25, 0.2136], ["Co", "4c", 0.3422, 0.25, 0.9342], ["Sn", "4c", 0.2107, 0.25, 0.6024]], "relaxed_in": "r²SCAN", "starting_structure": "a calculated one from the Materials Project"}, "ground_state": {"method": "r²SCAN", "program": "our DFT code", "energy_above_hull_meV_per_atom": 27, "magnetic_order_without_4f_moments": "antiferromagnetic"}, "notes_on_the_results": {"notes": ["Within 1.5 eV of the Fermi level the density of states, per eV and atom and averaged over about 0.1 eV, is highest (1.82) at −1.15 eV. It stays above half of that from −1.53 to −0.73 eV, which reaches beyond those 1.5 eV. Within 1.5 eV of the Fermi level it is lowest (0.30) at +0.45 eV.", "The remaining notes are on the crystal's structure and ground state.", "Learned potentials relaxed some other structures of this formula and put them higher, and DFT didn't calculate them, so one may still be lower."]}, "run_times": {"this_property": ["Our DFT code, r²SCAN single point with density of states (12 atoms, 200 k-points, 1,215-point k-mesh for the density of states, spin-polarised): 2.3 min on 16 vCPUs (AMD EPYC)."]}}